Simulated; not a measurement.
{"formula": "Ba2TiVS6", "space_group": "P-3m1", "property": "electric field gradients and quadrupole couplings", "method": {"name": "r²SCAN", "program": "dft", "known_error": "In our tests on 74 crystals, none a known magnet or with a U, 83 quadrupole couplings lay typically 10% from the measured ones, but small ones can be far off, and in four salts with nearly degenerate d orbitals Fe's Mössbauer splittings were mostly 1.6 to 3 times too large."}, "notes": ["The gradients are for atoms at rest. Vzz is the tensor's principal value of largest size. A coupling is the size of eQVzz/h, for the isotope's tabulated quadrupole moment Q (Stone, IAEA, INDC(NDS)-0833, 2021).", "The gradients are those of the magnetic state, whose order, uneven filling of the orbitals or slight distortion can give a site a gradient or an asymmetry that the structure's symmetry forbids. Where it makes a site's atoms differ, the largest is given. An NQR line leaves out the hyperfine field of that order, which would split it.", "The remaining notes are on the crystal's structure and ground state.", "r²SCAN can choose the wrong magnetic order, or give one to a crystal that really has none."], "caution": "The crystal's structure or ground state is in some doubt; see the notes after the results.", "values": {"sites": {"Ba": {"Vzz_1e21_V_per_m2": 3.86, "asymmetry": 0.01, "isotope": "137Ba", "quadrupole_coupling_size_MHz": 22.0, "highest_NQR_line_MHz": 11.0}, "Ti": {"Vzz_1e21_V_per_m2": -2.82, "asymmetry": 0.0, "isotope": "49Ti", "quadrupole_coupling_size_MHz": 16.9, "highest_NQR_line_MHz": 3.61}, "V": {"Vzz_1e21_V_per_m2": -7.51, "asymmetry": 0.07, "Vzz_axis": "along c", "isotope": "51V", "quadrupole_coupling_size_MHz": 9.45, "highest_NQR_line_MHz": 2.02}, "S": {"Vzz_1e21_V_per_m2": 3.34, "asymmetry": 0.51, "isotope": "33S", "quadrupole_coupling_size_MHz": 5.61, "highest_NQR_line_MHz": 2.92}}}, "structure": {"cell": {"a": 6.783, "c": 5.685}, "sites": [["Ba", "2d", "1/3", "2/3", 0.2565], ["Ti", "1a", 0, 0, 0], ["V", "1b", 0, 0, 0.5], ["S", "6i", 0.1647, 0.8353, 0.7437]], "relaxed_in": "r²SCAN", "starting_structure": "a calculated one from the Materials Project"}, "ground_state": {"method": "r²SCAN", "program": "dft", "energy_above_hull_meV_per_atom": 28, "magnetic_order": "antiferromagnetic", "kind_of_order_is_decided_in_this_method": false}, "notes_on_the_results": {"notes": ["By Löwdin's projections, V's d orbitals hold 3.61 electrons, and dxy + dx²−y² − (dxz + dyz)/2 − dz² is −0.45, with z along the axis of Vzz. These counts move charge from anions to cations, so they compare only between sites with like neighbours, and to about 0.03 electron. A positive imbalance makes Vzz more positive, but uneven p orbitals, which aren't counted, often outweigh it.", "The remaining notes are on the crystal's structure and ground state.", "The magnetic order is undecided, since the states that were compared may fill their orbitals differently.", "Calculated moments can open a gap as narrow as this crystal's in one that is really a metal, as r²SCAN's do in TaSe₂, though a real gap may also be wider."]}, "run_times": {"this_property": ["r²SCAN single point with electric field gradients (20 atoms, 96 k-points, spin-polarised): 33 s on 16 vCPUs (AMD EPYC).", "r²SCAN single point (20 atoms, 96 k-points, spin-polarised): 68 s on 16 vCPUs (Intel Xeon).", "Together these used 27 vCPU-minutes."]}}